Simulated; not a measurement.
{"formula": "CaCoGa4", "space_group": "Pmma", "property": "Bader charges", "method": {"name": "r²SCAN, with Bader's analysis of the density", "program": "our DFT code", "known_error": "In our tests on over 100 crystals, our DFT code's and VASP's mean charges of an element differed by 0.01 e in the median, and by about 0.3 e at most, in perchlorates, where our DFT code's match a calculation with all the electrons."}, "notes": ["Sites are numbered by element in the order of the structure's list, and are given only where an element's atoms differ by 0.05 e or more.", "A Bader charge is not an oxidation state: in a salt it's usually smaller, and in an alloy it also counts how the atoms share the space.", "Our own script averages the atoms' charges, and gives any maximum of the density on a bond between two like atoms of a non-metal or metalloid to those atoms.", "Electrons between the atoms, as in an electride, count as an atom's unless the density has a maximum there.", "The remaining notes are on the crystal's structure and ground state.", "r²SCAN puts the magnetic metals Cr, Fe and Co too low in energy beside many of their compounds, so one that has been made can seem unstable, most of all where that element is among its competing phases."], "values": {"mean_charges_e": {"Ca": 1.34, "Co": -0.68, "Ga": -0.17}, "charges_of_unlike_sites_e": {"Ga1": 0.07, "Ga2": -0.2, "Ga3": -0.27}, "mean_basin_volumes_Å3": {"Ca": 13.6, "Co": 14.6, "Ga": 18.4}}, "structure": {"cell": {"a": 7.656, "b": 3.899, "c": 6.821}, "sites": [["Ca", "2e", 0.25, 0, 0.3873], ["Co", "2e", 0.25, 0, 0.8178], ["Ga", "2a", 0, 0, 0], ["Ga", "2f", 0.25, 0.5, 0.053], ["Ga", "4j", 0.0695, 0.5, 0.6953]], "relaxed_in": "r²SCAN", "starting_structure": "a calculated one, made by putting other elements into a structure from the Materials Project or the Crystallography Open Database and relaxing it with the learned potential PET-OMat"}, "ground_state": {"method": "r²SCAN", "program": "our DFT code", "energy_above_hull_meV_per_atom": 22, "magnetic_order": "none"}, "run_times": {"this_property": ["Our DFT code, r²SCAN single point with Bader charges (12 atoms, 450 k-points): 22 s on 16 vCPUs (AMD EPYC)."]}}